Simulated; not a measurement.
{"formula": "La2Ru2Zn", "space_group": "Immm", "property": "relaxed structure and formation energy", "method": {"name": "r²SCAN", "program": "dft", "known_error": "On alloys and other crystals with few anions or none in our tests, it missed measured formation enthalpies by 0.05 eV per atom and volumes by 1.5% on average. Its competing phases and elements may have used any of our builds. Put on one zero, their energies agreed within 0.13 meV per atom in nine of ten, but about one magnetic run in fifty ended in another state."}, "notes": ["A learned potential took the relaxation's first steps, and DFT finished it. No distortion of lower symmetry was looked for, except any that an order of spins or orbitals brings, so the crystal may be unstable against one.", "The hull is built from a list of measured and predicted phases of these elements, in the same method. Most of those were relaxed by a learned potential and then loosely by DFT, which in a few left the potential's cell as it was.", "In our tests the cohesive energies of 22 transition metals missed by 0.4 eV per atom on average, and a compound carries its elements' errors in proportion.", "The states at the Fermi level are averaged over about 0.1 eV.", "The formation energy is relative to double hcp La, hcp Ru and hcp Zn.", "Our list of phases has no other structure of this formula, so none was compared."], "caution": "Some of these results are doubtful; see the notes after them.", "values": {"formation_energy_eV_per_atom": -0.27, "energy_above_hull_meV_per_atom": 61, "cohesive_energy_eV_per_atom": 4.66, "band_gap_eV": 0.0, "states_at_fermi_level_per_eV_per_atom": 0.52, "unenhanced_sommerfeld_coefficient_mJ_per_K2_per_mol_of_atoms": 1.23, "density_g_per_cm3": 8.47, "volume_Å3_per_atom": 21.37, "magnetic_order": "none", "dimensions_of_bonding": 3, "is_polar": false, "nearest_neighbours_Å": {"Ru–Zn": 2.61, "La–Ru": 2.92}, "neighbours": {"La": "6 Ru (2 at 2.92 and 4 at 3.10 Å), 4 Zn (2 at 3.26 and 2 at 3.46 Å) and 5 La (1 at 3.47 and 4 at 3.74 Å)", "Ru": "2 Zn at 2.61 Å (108° apart), 6 La (2 at 2.92 and 4 at 3.10 Å) and 2 Ru at 2.92 and 3.07 Å", "Zn": "4 Ru at 2.61 Å and 8 La (4 at 3.26 and 4 at 3.46 Å) [distorted icosahedron]"}, "lowest_mixture_of_other_formulas": [{"formula": "La5Ru3Zn2", "space_group": "I2_13", "share_of_atoms": 0.75, "formation_energy_eV_per_atom": -0.392, "structure_is_by_analogy": true}, {"formula": "Ru", "share_of_atoms": 0.15}, {"formula": "LaRuZn2", "space_group": "Pnma", "share_of_atoms": 0.1, "formation_energy_eV_per_atom": -0.367, "structure_is_by_analogy": true}], "energy_above_that_mixture_meV_per_atom": 61}, "structure": {"cell": {"a": 4.228, "b": 5.992, "c": 8.437}, "sites": [["La", "4i", 0, 0, 0.2942], ["Ru", "4g", 0, 0.256, 0], ["Zn", "2b", 0, 0.5, 0.5]], "relaxed_in": "r²SCAN", "before_relaxation": {"source": "a calculated one from the Open Quantum Materials Database", "space_group": "Immm", "cell": {"a": 4.272, "b": 5.985, "c": 8.479}, "sites": [["La", "4i", 0, 0, 0.2937], ["Ru", "4g", 0, 0.2598, 0], ["Zn", "2b", 0, 0.5, 0.5]]}}, "notes_on_the_results": {"notes": ["In a separate calculation of its elastic constants at 0 K, a strain lowered the structure's energy, so it came out mechanically unstable. These values are for it undistorted.", "The relaxed crystal is itself among the listed phases, one from OQMD.", "No lower state came from starting with parallel or opposed spins. The first, coarse run had moments, which died in the relaxation."]}, "run_times": {"relaxation_and_ground_state": ["The learned potential PET-MAD, first guess at the structure, which DFT may not use (5 atoms): 12 s on 4 vCPUs (AMD EPYC).", "r²SCAN single point, 9 runs: from 8 s (5 atoms, 288 k-points, light settings) to 17 s (5 atoms, 864 k-points) on 4 vCPUs (AMD EPYC), summing to 1.9 min.", "r²SCAN single point, 2 runs (10 atoms, 144 k-points, spin-polarised, light settings): 16 to 18 s each on 16 vCPUs (Intel Xeon).", "r²SCAN relaxation, 2 runs (5 atoms, 500 k-points, spin-polarised, 7 steps): 13 to 19 s each on 16 vCPUs (AMD EPYC).", "r²SCAN single point with band energies (5 atoms, 576 k-points, bands at 331 k-points): 21 s on 4 vCPUs (Intel Xeon).", "Together these used 27 vCPU-minutes."]}}